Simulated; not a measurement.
{"fragment": "CHNH2", "formula": "CH3N", "face": "Ni₂Al₃(10-11)", "about": "Part of a network of reactions for the thermal atomic layer deposition of Ni2Al3 on itself. The slab was cut from the crystal at rev-vdW-DF2's lattice (a = 4.023, c = 4.895 Å), and is 8.5 Å thick, with its lowest 56% of atoms held and Al outermost. In rev-vdW-DF2 it had the lowest surface energy of 27 endings of 9 low-index faces that aren't polar, each in its smallest cell, at chemical potentials midway between those of the film's equilibria with its two neighbouring solids. In rev-vdW-DF2's tests of this slab with Cl, CO and an adatom, a finer k-mesh than the energies' moved an energy of adsorption by up to 0.01 eV (0.9%), a wider cell (where the site was the same) by 0.01 eV (0.9%), and more held layers by 0.04 eV (2.9%), where the percentages are of those energies' mean size.", "method": "Plane-wave PAW DFT. rev-vdW-DF2 made the structures and vibrations, from starts that learned potentials proposed, and r²SCAN+rVV10, optB88-vdW and RPBE are single points on those structures. optB88-vdW is close kin to rev-vdW-DF2, so their agreement shows little, and RPBE has no dispersion, so it binds large fragments too weakly. A star marks what is adsorbed. Each fragment is alone in its cell on a clean face, where a film that grows is crowded and rough. Energies are electronic, with no zero-point energy unless they say so. The slab is Al60Ni30, with its lowest 50 atoms held, in a cell of 1.21 nm² by 25 Å, with a dipole correction. Its k-mesh is 2×2 shifted for structures and 3×3 for energies, which are extrapolated from a Gaussian smearing of 0.2 eV. Each energy had a search for lower electronic states. rev-vdW-DF2's also tested for a magnet, and the other methods have spin only where it found one. Free molecules and solids were relaxed in rev-vdW-DF2 too, in cells and meshes of their own, and each method has one cutoff for them and the slab. Atoms count as bonded within 1.22 times the sum of their covalent radii plus 0.1 Å, and hollows of different stacking aren't told apart. Wavenumbers are with the slab held still, so by the reduced mass the stretch of a bond to one of its atoms is too low, by up to about half where that atom is much the lighter.", "search": "The learned potential PET-MAD relaxed 40 starts, which were made by docking it at random sites. It then tried 16 changes to the lowest. Another learned potential relaxed 96 more starts. DFT relaxed 5 of the proposed structures.", "known_errors": ["Against 9 binding energies of H, O and small molecules on Ru, Rh and Ir, derived from measurements, the mean absolute error was 0.33 eV (29% of the mean size) in rev-vdW-DF2, 0.49 (43%) in r²SCAN+rVV10, 0.33 (29%) in optB88-vdW and 0.29 (25%) in RPBE. In rev-vdW-DF2, all of them were too strong. RPBE's error is mostly that of NH₃ and two alkanes, which it binds too weakly or not at all. In rev-vdW-DF2, 7 differences between them of over 0.2 eV (0.61 on average) were 25% off, and 100% had the right sign. So rev-vdW-DF2 missed our pass mark (0.2 eV and 25%, with differences under 50% off and 85% right in sign). Trends between faces are barely tested. No measured case had a halogen, a precursor or a large ligand, or was on Mo or a compound.", "A random 75 early fragments were searched again, about three times as hard and from another seed. In rev-vdW-DF2 that found a state over 0.1 eV lower (3% of a mean formation energy) in 6 of them, by at most 0.8 eV. The larger ones among them had had about 50 to 65 starts on PET-MAD, where later ones have 112."], "formation_energy_eV": {"reaction": "CH4(g) + NH3(g) → CHNH2* + 2 H2(g)", "rev-vdW-DF2": 0.5, "r²SCAN+rVV10": 0.66, "optB88-vdW": 0.42, "RPBE": 1.12, "range": "0.70 eV, 104% of their mean size (0.24 eV without RPBE)", "signs": "agree"}, "in_rev-vdW-DF2": {"bonded": "C to 2 Al; N to 1 Al", "bonds_to_the_slab_Å": {"C1–Al(s)": [2.03, 2.08], "N3–Al(s)": [2.08]}, "own_bonds_Å": {"C1–H2": 1.1, "C1–N3": 1.53, "N3–H4": 1.03, "N3–H5": 1.03}, "bader_charge_e": -1.46, "bader_charges_e": {"C1": -0.97, "H2": -0.01, "N3": -1.18, "H4": 0.35, "H5": 0.35}, "work_function_eV": {"clean": 3.87, "with_it": 3.53}, "largest_move_of_a_slab_atom_Å": 0.6, "wavenumbers_cm-1": "184 234 368 390 516 606 731 837 1023 1107 1222 1548 2941 3263 3335", "poses_and_their_eV_above_it_on_the_structures_mesh": [["C to 2 Al; N to 1 Al", 0.0], ["C to 2 Al; N to 1 Al", 0.09], ["C to 2 Al; N to 1 Al", 0.11], ["C to 2 Al; N to 1 Al", 0.21], ["C to 3 Al; N to 1 Al", 0.46]], "structure_Å": "C1 0.00 0.00 1.67; H2 -0.11 0.57 2.61; N3 0.76 -1.30 1.96; H4 1.57 -1.08 2.56; H5 0.18 -1.97 2.50; Al(s) -1.59 -0.07 0.33; Al(s) 0.96 0.84 0.09; Al(s) 1.36 -2.13 0.15"}, "run_times": ["a search for a fragment's poses with the learned potential PET-MAD (95 atoms): 215 s on 16 vCPUs (Intel Xeon).", "relaxations with a learned potential, and not DFT (95 atoms): 10 s on one shared H100.", "rev-vdW-DF2 relaxation of a slab, 6 runs (90 to 95 atoms): 31 to 248 s each on 16 vCPUs (AMD EPYC, Intel Xeon).", "rev-vdW-DF2 single point on a slab, with a search for lower electronic states, 3 runs (90 to 95 atoms): 43 to 650 s each on 16 vCPUs (AMD EPYC, Intel Xeon).", "r²SCAN+rVV10 single point on a slab, with a search for lower electronic states, 2 runs (90 to 95 atoms): 135 to 350 s each on 16 vCPUs (AMD EPYC, Intel Xeon).", "optB88-vdW single point on a slab, with a search for lower electronic states, 2 runs (90 to 95 atoms): 32 to 87 s each on 16 vCPUs (AMD EPYC).", "RPBE single point on a slab, with a search for lower electronic states, 2 runs (90 to 95 atoms): 42 to 48 s each on 16 vCPUs (AMD EPYC).", "rev-vdW-DF2 force constants of an adsorbate by finite differences in the DFT code (95 atoms): 1,152 s on 16 vCPUs (Intel Xeon)."]}